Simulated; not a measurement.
{"material": "amorphous SiO₂/largely crystalline HfO₂ with an oxide layer of 75% Al and 25% Nb", "family": "dipole layers between amorphous silica and largely crystalline hafnia", "design": {"dopant": "Nb", "codopant": "Al", "share": 75}, "added_cations_1e14_per_cm2": {"Al": 5.44, "Nb": 1.81}, "method": "Learned potentials made this structure. NEP89 quenched the two films, and PET-MAD relaxed them, and then, with every mass set to 25 u, melted the middle of the stack at 5000 K, held it at 3200 K for 4.5 ps, cooled it to 1400 K in 9 ps and then to 100 K, and relaxed it. r²SCAN at 500 eV (PAW, Γ point, dipole correction) then relaxed it for up to 12 steps, towards 0.12 eV/Å. Atoms tagged 0 stayed where the potentials put them, and those tagged 2 moved as one body. The undoped stacks' and crystalline oxides' values were calculated beforehand in the DFT code, with the same PAW files. A threshold shift is the vacuum step of a blank, which is the same stack with a layer of HfO₂, less this stack's.", "check_against_measurements": "This method missed its check: for six elements, differences between mean shifts were 0.32 V off, where 0.25 was allowed and predicting no change gives 0.44. That supports a large change's direction, and not its size. The other quantities are unchecked. Measured with Al alone, in other stacks: +40 mV for each 10¹⁴/cm² (Suarez-Segovia et al., IEEE Electron Device Letters), and +0.12 V for 0.56 nm of its oxide (Zheng et al., IEEE Transactions on Electron Devices, 2022). No measured shift was compared for Nb.", "limits": "There is no silicon channel, gate metal or fixed charge, and the layer was put at the interface by hand. The potentials have no explicit long-range electrostatics. PET-MAD's energies favour large dipoles more than r²SCAN's do, so it probably exaggerates differences between layers. The slab's free faces can set its gap. The melt's height is fixed by an assumed volume for each oxide, which the added thickness mostly repeats.", "note": "This is one small glass. Its step scatters from glass to glass by 0.6 to 1.2 V, depending on the layer, so only the mean of many is a prediction. A state's shares are as the DFT code divides it among the atoms, and another division would give other shares.", "zero_of_the_shifts": "The blank only adds HfO₂ to HfO₂, which should shift nothing, yet its vacuum step lies 0.26 ± 0.05 V from that of the stack with no layer, for an unknown cause. So the zero of these shifts is unsure by about that much, and those from the blank were mostly more negative than the measured ones.", "threshold_shift_of_all_cells_V": {"mean": 0.291, "standard_error": 0.074, "cells": 128, "mean_from_the_stack_with_no_layer": 0.556}, "r2SCAN": {"vacuum_step_hafnia_less_silica_eV": -2.098, "slab_gap_eV": 3.775, "highest_filled_state_shares": {"O": 0.95, "Si": 0.03, "Hf": 0.0, "Nb": 0.0, "Al": 0.01}, "lowest_empty_state_shares": {"O": 0.35, "Si": 0.02, "Hf": 0.06, "Nb": 0.57, "Al": 0.0}, "threshold_shift_V": 0.48, "largest_force_left_eV_per_angstrom": 0.117, "dopants": {"Al": {"effective_coordination_number": 4.23, "oxygen_bond_angstrom": 1.8, "share_of_its_oxygens_on_Si": 0.52, "share_of_its_oxygens_on_Hf": 0.48}, "Nb": {"effective_coordination_number": 4.01, "oxygen_bond_angstrom": 1.856, "share_of_its_oxygens_on_Si": 0.38, "share_of_its_oxygens_on_Hf": 0.38}}, "Si_O_Si_bridges": 40, "oxygens_on_one_Si": 16, "O_O_bonds": 0}, "structure_from_the_learned_potentials": {"cell_angstrom": [10.5, 10.5, 29.0], "elements": "O O O O O O Si Si O Si Si O Si Si O O O Si O O O O O Si O Si O O O O O O Si O O Si Si Si O Si O O O O Si O O O Si O O Si Si Si O Si O O O Si O Si O O O Si O O O Si O O O Hf O Hf O O Hf O O O O O Hf Hf O O O O O O Hf O Hf O O O O Hf O O O O O O Hf Hf Hf Hf O O Hf O O O Hf Hf O O O Hf O O O Hf Hf Hf O Hf O O O Hf Hf O O Hf O O O O O Hf O O Nb O Al O O Al O Al O Al Nb Al O O O O Al O O O", "tags": "0100101101011100000011111000011001011101100101010000111000100011111111112112211222121222121121121111222111121211222221222121222221211211121121111111111111111111111111", "positions_angstrom": [[6.141, 8.973, 7.443], [9.865, 5.725, 10.797], [9.391, 1.949, 9.202], [10.166, 5.298, 6.396], [0.946, 7.622, 9.904], [6.963, 2.756, 8.555], [8.35, 3.202, 9.325], [0.376, 9.288, 14.432], [1.742, 6.793, 5.624], [4.438, 8.792, 10.641], [8.683, 5.002, 7.003], [8.941, 0.335, 11.32], [8.312, 5.284, 11.162], [1.803, 0.522, 16.336], [5.403, 3.307, 6.597], [3.148, 7.397, 7.801], [1.824, 9.548, 8.126], [3.17, 6.574, 6.397], [3.683, 3.306, 8.575], [4.172, 9.455, 9.192], [5.492, 9.661, 11.465], [7.305, 0.293, 13.429], [10.174, 8.393, 15.561], [3.14, 4.012, 10.022], [4.934, 7.28, 10.379], [0.199, 6.823, 6.147], [8.494, 9.266, 6.719], [4.538, 7.1, 5.668], [6.724, 8.22, 5.147], [2.618, 2.96, 11.167], [7.036, 10.196, 16.21], [7.877, 6.436, 6.781], [0.592, 8.653, 8.713], [1.856, 5.029, 9.778], [10.077, 9.801, 9.196], [9.032, 0.405, 9.7], [2.238, 7.8, 12.562], [4.096, 1.088, 14.618], [7.638, 0.006, 8.957], [7.962, 6.397, 16.517], [3.218, 7.465, 13.815], [3.407, 5.007, 6.648], [8.854, 4.558, 8.576], [1.699, 6.38, 11.982], [5.357, 8.448, 6.086], [6.092, 8.076, 13.841], [4.016, 9.436, 6.428], [0.936, 8.576, 13.106], [8.147, 7.855, 5.937], [7.968, 3.675, 6.317], [6.979, 1.038, 6.609], [7.304, 10.127, 7.43], [2.513, 2.984, 12.781], [5.482, 5.823, 10.011], [0.975, 3.007, 13.388], [4.506, 4.257, 7.564], [0.11, 7.644, 7.549], [5.345, 5.358, 8.477], [7.932, 5.75, 12.618], [3.329, 9.028, 7.876], [9.567, 7.525, 5.169], [6.842, 2.643, 6.945], [8.227, 3.658, 10.873], [8.453, 8.57, 12.73], [3.046, 8.7, 11.496], [8.684, 10.156, 12.772], [4.434, 4.761, 10.713], [4.557, 10.038, 14.233], [7.072, 5.86, 10.256], [0.915, 6.138, 10.569], [9.907, 10.484, 13.841], [3.211, 1.657, 13.386], [10.374, 3.569, 23.851], [3.721, 9.292, 18.398], [0.054, 10.44, 20.187], [10.372, 10.259, 22.326], [5.122, 9.141, 22.038], [4.78, 6.298, 15.261], [4.928, 6.642, 19.838], [5.122, 6.419, 21.839], [5.123, 3.89, 22.029], [6.87, 3.57, 23.848], [5.221, 3.247, 18.288], [8.622, 9.144, 22.033], [5.227, 1.599, 19.69], [6.872, 5.008, 22.319], [10.375, 6.375, 23.791], [10.37, 1.126, 23.802], [7.623, 2.411, 17.108], [1.621, 9.14, 22.034], [10.46, 5.165, 20.153], [1.573, 5.313, 18.175], [1.621, 7.667, 23.422], [3.326, 0.008, 20.114], [3.36, 4.039, 18.366], [8.623, 3.894, 22.037], [6.895, 0.071, 20.132], [3.235, 1.176, 16.004], [3.262, 4.21, 16.248], [6.95, 9.512, 18.058], [5.13, 1.168, 21.842], [8.622, 6.422, 21.836], [3.369, 8.815, 23.853], [7.024, 2.633, 19.763], [3.318, 5.255, 20.193], [5.143, 0.256, 18.178], [7.18, 1.455, 15.461], [1.622, 2.42, 23.427], [8.691, 6.281, 19.713], [5.122, 7.668, 23.425], [9.4, 6.434, 17.354], [5.486, 8.352, 19.01], [10.374, 5.006, 22.319], [3.373, 6.373, 23.795], [1.627, 6.417, 21.837], [10.37, 8.817, 23.85], [3.372, 10.254, 22.324], [10.118, 9.069, 18.808], [6.871, 6.376, 23.794], [6.872, 8.818, 23.851], [8.623, 1.174, 21.842], [1.726, 1.383, 19.666], [1.624, 3.887, 22.033], [8.288, 8.18, 19.015], [3.373, 3.567, 23.85], [3.373, 5.005, 22.32], [8.621, 7.672, 23.421], [5.124, 2.422, 23.424], [3.375, 1.125, 23.794], [8.552, 1.379, 19.757], [1.618, 1.167, 21.844], [6.772, 5.725, 20.133], [4.483, 5.86, 18.061], [6.872, 10.26, 22.326], [0.025, 3.99, 18.314], [10.307, 2.406, 19.612], [6.855, 5.248, 16.971], [8.623, 2.421, 23.428], [1.847, 0.019, 17.906], [8.656, 2.473, 14.418], [6.877, 1.127, 23.802], [8.788, 0.055, 18.238], [1.728, 2.756, 18.114], [1.565, 6.626, 19.7], [8.564, 4.438, 18.708], [1.698, 9.866, 15.214], [10.348, 2.758, 14.908], [1.464, 6.179, 15.449], [5.964, 9.688, 13.101], [1.087, 7.916, 17.92], [6.924, 7.637, 16.918], [7.677, 7.196, 13.53], [4.298, 8.352, 16.598], [4.534, 8.18, 14.793], [3.176, 4.33, 13.402], [6.988, 3.729, 18.101], [3.085, 5.429, 14.935], [0.387, 7.083, 16.488], [3.402, 2.546, 19.914], [10.298, 4.009, 16.227], [10.383, 7.653, 20.178], [3.166, 7.849, 19.726], [5.415, 6.663, 16.848], [8.285, 6.488, 14.991], [5.398, 1.979, 14.855], [0.469, 1.401, 16.064]]}, "structure_after_r2SCAN": {"cell_angstrom": [10.5, 10.5, 29.0], "elements": "O O O O O O Si Si O Si Si O Si Si O O O Si O O O O O Si O Si O O O O O O Si O O Si Si Si O Si O O O O Si O O O Si O O Si Si Si O Si O O O Si O Si O O O Si O O O Si O O O Hf O Hf O O Hf O O O O O Hf Hf O O O O O O Hf O Hf O O O O Hf O O O O O O Hf Hf Hf Hf O O Hf O O O Hf Hf O O O Hf O O O Hf Hf Hf O Hf O O O Hf Hf O O Hf O O O O O Hf O O Nb O Al O O Al O Al O Al Nb Al O O O O Al O O O", "tags": "0100101101011100000011111000011001011101100101010000111000100011111111112112211222121222121121121111222111121211222221222121222221211211121121111111111111111111111111", "positions_angstrom": [[6.141, 8.973, 7.443], [9.911, 5.702, 10.82], [9.391, 1.949, 9.202], [10.166, 5.298, 6.396], [0.953, 7.624, 9.909], [6.963, 2.756, 8.555], [8.35, 3.199, 9.32], [0.546, 9.294, 14.464], [1.742, 6.793, 5.624], [4.486, 8.794, 10.629], [8.683, 5.002, 7.003], [9.033, 0.341, 11.31], [8.343, 5.275, 11.152], [2.015, 0.536, 16.307], [5.403, 3.307, 6.597], [3.148, 7.397, 7.801], [1.824, 9.548, 8.126], [3.17, 6.574, 6.397], [3.683, 3.306, 8.575], [4.172, 9.455, 9.192], [5.571, 9.641, 11.44], [7.458, 0.261, 13.396], [10.406, 8.463, 15.681], [3.171, 4.017, 10.016], [4.972, 7.281, 10.365], [0.199, 6.823, 6.147], [8.494, 9.266, 6.719], [4.538, 7.1, 5.668], [6.724, 8.22, 5.147], [2.68, 2.956, 11.161], [7.283, 10.219, 16.165], [7.877, 6.436, 6.781], [0.592, 8.653, 8.713], [1.888, 5.034, 9.773], [10.077, 9.801, 9.196], [9.043, 0.409, 9.689], [2.36, 7.761, 12.571], [4.292, 1.086, 14.568], [7.638, 0.006, 8.957], [8.239, 6.418, 16.466], [3.411, 7.428, 13.775], [3.407, 5.007, 6.648], [8.854, 4.558, 8.576], [1.786, 6.366, 11.97], [5.357, 8.448, 6.086], [6.274, 8.08, 13.815], [4.016, 9.436, 6.428], [1.062, 8.495, 13.178], [8.147, 7.855, 5.937], [7.968, 3.675, 6.317], [6.979, 1.038, 6.609], [7.304, 10.127, 7.43], [2.693, 2.971, 12.773], [5.512, 5.822, 10.007], [1.192, 2.992, 13.45], [4.506, 4.257, 7.564], [0.11, 7.644, 7.549], [5.345, 5.358, 8.477], [7.951, 5.731, 12.61], [3.329, 9.028, 7.876], [9.567, 7.525, 5.169], [6.842, 2.643, 6.945], [8.236, 3.653, 10.868], [8.618, 8.544, 12.678], [3.105, 8.704, 11.503], [8.838, 10.126, 12.749], [4.467, 4.762, 10.71], [4.733, 10.028, 14.209], [7.104, 5.86, 10.247], [0.956, 6.139, 10.574], [10.055, 10.447, 13.83], [3.422, 1.635, 13.318], [10.66, 3.563, 23.811], [3.981, 9.266, 18.382], [0.315, 10.422, 20.144], [10.658, 10.253, 22.286], [5.408, 9.135, 21.999], [5.015, 6.29, 15.227], [5.217, 6.624, 19.794], [5.407, 6.413, 21.799], [5.409, 3.883, 21.989], [7.156, 3.564, 23.809], [5.514, 3.248, 18.256], [8.908, 9.138, 21.993], [5.517, 1.592, 19.647], [7.158, 5.002, 22.28], [10.66, 6.369, 23.751], [10.656, 1.12, 23.763], [7.87, 2.432, 16.996], [1.907, 9.133, 21.994], [10.743, 5.164, 20.115], [1.858, 5.296, 18.152], [1.907, 7.661, 23.383], [3.594, -0.009, 20.079], [3.648, 4.025, 18.322], [8.909, 3.888, 21.997], [7.176, 0.059, 20.099], [3.433, 1.205, 15.954], [3.514, 4.201, 16.217], [7.219, 9.507, 17.998], [5.416, 1.162, 21.802], [8.908, 6.415, 21.797], [3.655, 8.809, 23.813], [7.325, 2.608, 19.695], [3.611, 5.244, 20.157], [5.404, 0.239, 18.152], [7.392, 1.46, 15.373], [1.908, 2.414, 23.388], [8.968, 6.274, 19.657], [5.407, 7.662, 23.386], [9.664, 6.452, 17.337], [5.76, 8.325, 18.945], [10.66, 5.0, 22.28], [3.658, 6.366, 23.755], [1.912, 6.41, 21.797], [10.656, 8.81, 23.81], [3.658, 10.247, 22.285], [10.393, 9.052, 18.754], [7.157, 6.37, 23.754], [7.158, 8.811, 23.812], [8.909, 1.168, 21.802], [2.007, 1.372, 19.624], [1.91, 3.881, 21.993], [8.555, 8.173, 18.976], [3.659, 3.56, 23.81], [3.659, 4.999, 22.28], [8.907, 7.665, 23.382], [5.41, 2.416, 23.384], [3.66, 1.118, 23.754], [8.847, 1.354, 19.721], [1.904, 1.161, 21.805], [7.059, 5.709, 20.097], [4.763, 5.854, 18.019], [7.158, 10.253, 22.287], [0.312, 3.977, 18.285], [10.589, 2.393, 19.585], [7.143, 5.272, 16.94], [8.908, 2.415, 23.388], [2.106, 0.002, 17.865], [8.878, 2.463, 14.336], [7.162, 1.121, 23.762], [9.054, 0.043, 18.193], [2.009, 2.739, 18.079], [1.852, 6.618, 19.666], [8.85, 4.42, 18.668], [1.902, 9.902, 15.161], [10.54, 2.749, 14.931], [1.718, 6.187, 15.441], [6.113, 9.675, 13.052], [1.407, 7.9, 17.906], [7.189, 7.655, 16.847], [7.844, 7.194, 13.51], [4.536, 8.348, 16.563], [4.722, 8.164, 14.757], [3.39, 4.311, 13.375], [7.284, 3.724, 18.038], [3.326, 5.417, 14.903], [0.66, 7.088, 16.488], [3.688, 2.528, 19.868], [10.503, 4.029, 16.218], [10.658, 7.648, 20.128], [3.46, 7.831, 19.72], [5.679, 6.674, 16.803], [8.578, 6.526, 14.942], [5.597, 1.973, 14.802], [0.652, 1.386, 16.092]]}, "run_times": ["melt and quench of 2 cells with the learned potential PET-MAD, 64 runs (166 atoms): 2,433 to 7,485 s each on 4 vCPUs (AMD EPYC, Intel Xeon).", "r²SCAN relaxation, 128 runs (166 atoms): 93 to 1,123 s each on 16 vCPUs (AMD EPYC, Intel Xeon).", "HSE06 single point, 4 runs (166 atoms): 483 to 681 s each on 16 vCPUs (AMD EPYC)."]}